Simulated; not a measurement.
{"material": "amorphous MgO on 3C-SiC", "family": "amorphous insulators on silicon, germanium and other cubic channels", "design": {"channel": "3C-SiC", "host": "Mg", "guest": null, "share": 0.4, "nitrogen": 0}, "what": "one periodic stack of amorphous MgO and 3C-SiC(001), with two interfaces", "formula": "Mg52C60O72Si70", "method": "A stack is periodic, with two abrupt interfaces on 3C-SiC(001), and has no native oxide, interlayer, hydrogen or fixed charge. Both of the channel's faces end in Si. The insulator has just enough extra anions to take the electrons of the faces' cut bonds. The insulator was melted and quenched between the faces by the learned potential PET-MAD, with every mass set to 25 u, under restraints that keep the channel whole, its back bonds free of anions, the anions apart and the film unpolarised. Then r²SCAN relaxed it for up to about eight steps at one k-point, with the channel's inner planes held, and lined up the two sides by the potentials at their atoms. The insulator's edges are medians over 6 cells of the glass alone, which PET-MAD quenched and r²SCAN relaxed. They are from PBE0 with 1/ε∞ of exact exchange, in one snapshot of PET-MAD's zero-point and 300 K vibrations. The channel's edges are HSE06's at r²SCAN's lattice, with the valence edge raised as spin–orbit coupling raises r²SCAN's. The code is our DFT code, but for the channel's lattice and spin–orbit shift and the glass's ε∞, which are VASP's.", "check_against_measurements": {"summary": "This method failed its check, against internal photoemission from one group on 12 channels and photoemission from seven groups on silicon. Between channels, a change in the insulator's conduction edge over the channel's valence edge was 0.68 eV off (root mean square), where 0.5 was allowed and predicting no change gives 0.70. A change of insulator was 0.69 eV off for electrons, against 0.64, and 0.87 for holes, against 0.92. Without silica, both were about twice as far off as predicting no change. Against internal photoemission, the conduction edges of insulators other than silica lay 0.5 eV too low on silicon, on average, and 0.5 eV too high on germanium. Barriers for holes were 0.7 eV too high on average, and Al₂O₃'s and HfO₂'s on silicon 0.9 to 2.3 eV too high. Nine of the alloy channels weren't compared, SiGe among them. The channel's gap, which the barrier for electrons subtracts, is unchecked, as are the density, the permittivity and the bonds.", "properties": {}}, "caveats": ["The potential feels no long-range field, and it sets where the ions near the interface end up, and so the interface's dipole. Melting eight pairs again in r²SCAN moved their mean barriers by up to 0.7 eV, and the standard errors leave that out.", "A stack has a gap if r²SCAN gives it over 0.3 eV at its one k-point. The others are averaged in, and the mean is unsound if they are the majority.", "By our own rule, a cell is partly crystallised if its cations' strongest Bragg peak is over half a perfect crystal's. Glassy ones have 0.15 to 0.4 of it, and some lie between.", "The hybrid's gaps of these glasses can miss those of real films by about 2 eV either way. Silica's is 9.9 eV against a measured 8.9 (Afanas'ev and Stesmans, 2000)."], "this_stack": {"electron_barrier_ev": 2.783, "hole_barrier_ev": 0.656, "r2scan_gap_at_one_k_point_ev": 1.662}, "mean_of_all_stacks": {"electron_barrier_ev": 2.566, "hole_barrier_ev": 0.873, "percent_with_a_gap": 100.0}, "partly_crystallised": false, "strongest_bragg_peak_of_the_cations": 0.38, "mean_atom_of_the_channel_faces": {"bonds_to_insulator_anions": 2.0, "bonds_to_insulator_cations": 0.05, "bonds_along_the_face": 0.0, "share_with_under_four_bonds": 0.0}, "largest_force_left_ev_angstrom": 0.06, "quench_ps": 14.1, "structure_from_learned_potential": {"lattice_angstrom": [[8.708, 4.354, 0.0], [-4.354, 8.708, 0.0], [0.0, 0.0, 30.495]], "sites_fractional": [["Si", 0.9781, 0.9956, 0.4304], ["Si", 0.3326, 0.1134, 0.4342], ["Si", 0.1731, 0.3906, 0.4323], ["Si", 0.5215, 0.5104, 0.4337], ["Si", 0.4255, 0.811, 0.4331], ["Si", 0.7017, 0.9023, 0.4201], ["Si", 0.6134, 0.2065, 0.4232], ["Si", 0.8879, 0.2949, 0.4223], ["Si", 0.7979, 0.5991, 0.4198], ["Si", 0.0761, 0.6954, 0.4293], ["C", 0.251, 0.2503, 0.3969], ["C", 0.3549, 0.9539, 0.397], ["C", 0.4512, 0.6531, 0.397], ["C", 0.5509, 0.3591, 0.3934], ["C", 0.6523, 0.0542, 0.3886], ["C", 0.7501, 0.751, 0.3878], ["C", 0.8488, 0.4472, 0.3885], ["C", 0.9484, 0.1436, 0.3916], ["C", 0.0472, 0.851, 0.3948], ["C", 0.1464, 0.5485, 0.3962], ["Si", 0.1028, 0.1971, 0.3578], ["Si", 0.2023, 0.9018, 0.3593], ["Si", 0.3003, 0.6003, 0.3595], ["Si", 0.3988, 0.3036, 0.3583], ["Si", 0.4983, 0.0011, 0.3562], ["Si", 0.5959, 0.6994, 0.3558], ["Si", 0.6967, 0.4008, 0.3549], ["Si", 0.8018, 0.0996, 0.3543], ["Si", 0.9025, 0.8014, 0.355], ["Si", 0.0016, 0.4992, 0.3557], ["C", 0.15, 0.05, 0.3212], ["C", 0.45, 0.15, 0.3212], ["C", 0.35, 0.45, 0.3212], ["C", 0.65, 0.55, 0.3212], ["C", 0.55, 0.85, 0.3212], ["C", 0.85, 0.95, 0.3212], ["C", 0.75, 0.25, 0.3212], ["C", 0.05, 0.35, 0.3212], ["C", 0.95, 0.65, 0.3212], ["C", 0.25, 0.75, 0.3212], ["Si", 0.0, 0.0, 0.2856], ["Si", 0.3, 0.1, 0.2856], ["Si", 0.2, 0.4, 0.2856], ["Si", 0.5, 0.5, 0.2856], ["Si", 0.4, 0.8, 0.2856], ["Si", 0.7, 0.9, 0.2856], ["Si", 0.6, 0.2, 0.2856], ["Si", 0.9, 0.3, 0.2856], ["Si", 0.8, 0.6, 0.2856], ["Si", 0.1, 0.7, 0.2856], ["C", 0.25, 0.25, 0.2499], ["C", 0.35, 0.95, 0.2499], ["C", 0.45, 0.65, 0.2499], ["C", 0.55, 0.35, 0.2499], ["C", 0.65, 0.05, 0.2499], ["C", 0.75, 0.75, 0.2499], ["C", 0.85, 0.45, 0.2499], ["C", 0.95, 0.15, 0.2499], ["C", 0.05, 0.85, 0.2499], ["C", 0.15, 0.55, 0.2499], ["Si", 0.1, 0.2, 0.2142], ["Si", 0.2, 0.9, 0.2142], ["Si", 0.3, 0.6, 0.2142], ["Si", 0.4, 0.3, 0.2142], ["Si", 0.5, 1.0, 0.2142], ["Si", 0.6, 0.7, 0.2142], ["Si", 0.7, 0.4, 0.2142], ["Si", 0.8, 0.1, 0.2142], ["Si", 0.9, 0.8, 0.2142], ["Si", 1.0, 0.5, 0.2142], ["C", 0.15, 0.05, 0.1785], ["C", 0.45, 0.15, 0.1785], ["C", 0.35, 0.45, 0.1785], ["C", 0.65, 0.55, 0.1785], ["C", 0.55, 0.85, 0.1785], ["C", 0.85, 0.95, 0.1785], ["C", 0.75, 0.25, 0.1785], ["C", 0.05, 0.35, 0.1785], ["C", 0.95, 0.65, 0.1785], ["C", 0.25, 0.75, 0.1785], ["Si", 0.0, 0.0, 0.1428], ["Si", 0.3, 0.1, 0.1428], ["Si", 0.2, 0.4, 0.1428], ["Si", 0.5, 0.5, 0.1428], ["Si", 0.4, 0.8, 0.1428], ["Si", 0.7, 0.9, 0.1428], ["Si", 0.6, 0.2, 0.1428], ["Si", 0.9, 0.3, 0.1428], ["Si", 0.8, 0.6, 0.1428], ["Si", 0.1, 0.7, 0.1428], ["C", 0.25, 0.25, 0.1071], ["C", 0.35, 0.95, 0.1071], ["C", 0.45, 0.65, 0.1071], ["C", 0.55, 0.35, 0.1071], ["C", 0.65, 0.05, 0.1071], ["C", 0.75, 0.75, 0.1071], ["C", 0.85, 0.45, 0.1071], ["C", 0.95, 0.15, 0.1071], ["C", 0.05, 0.85, 0.1071], ["C", 0.15, 0.55, 0.1071], ["Si", 0.1048, 0.2, 0.07], ["Si", 0.2014, 0.9019, 0.0716], ["Si", 0.2973, 0.5978, 0.0711], ["Si", 0.394, 0.2993, 0.0702], ["Si", 0.5022, 0.9999, 0.0709], ["Si", 0.6033, 0.7028, 0.0711], ["Si", 0.6995, 0.399, 0.0739], ["Si", 0.7987, 0.0988, 0.0724], ["Si", 0.8953, 0.8018, 0.0711], ["Si", 0.0007, 0.4993, 0.0719], ["C", 0.1566, 0.0496, 0.0325], ["C", 0.448, 0.1496, 0.0354], ["C", 0.339, 0.4461, 0.0314], ["C", 0.648, 0.5451, 0.0386], ["C", 0.5591, 0.8522, 0.0319], ["C", 0.8464, 0.953, 0.0341], ["C", 0.7475, 0.2505, 0.038], ["C", 0.0515, 0.3512, 0.0342], ["C", 0.9456, 0.6502, 0.0357], ["C", 0.2503, 0.7506, 0.0367], ["Si", 0.0001, 0.0003, 0.0012], ["Si", 0.3173, 0.077, 0.9948], ["Si", 0.1758, 0.4211, 0.9904], ["Si", 0.4962, 0.5037, 0.0035], ["Si", 0.4046, 0.7889, 0.0017], ["Si", 0.6996, 0.9341, 0.9925], ["Si", 0.5927, 0.2194, 0.0036], ["Si", 0.9007, 0.2861, 0.0046], ["Si", 0.8001, 0.5765, 0.0036], ["Si", 0.0957, 0.7135, 0.0031], ["Mg", 0.3912, 0.7084, 0.5895], ["O", 0.4301, 0.636, 0.6488], ["O", 0.0415, 0.8518, 0.9743], ["Mg", 0.8694, 0.3459, 0.6621], ["Mg", 0.259, 0.5884, 0.5117], ["O", 0.2708, 0.0895, 0.6964], ["O", 0.8041, 0.4144, 0.7184], ["O", 0.9083, 0.803, 0.8589], ["O", 0.3154, 0.2586, 0.8406], ["O", 0.0777, 0.7289, 0.6371], ["Mg", 0.9545, 0.6033, 0.8421], ["Mg", 0.853, 0.0252, 0.5209], ["O", 0.4427, 0.3894, 0.7111], ["O", 0.1377, 0.5815, 0.9736], ["Mg", 0.2217, 0.2047, 0.9002], ["O", 0.735, 0.9247, 0.7812], ["Mg", 0.5959, 0.5526, 0.5365], ["O", 0.2707, 0.0929, 0.4819], ["Mg", 0.6244, 0.1739, 0.5869], ["O", 0.2328, 0.4028, 0.4807], ["O", 0.1354, 0.7276, 0.477], ["O", 0.7862, 0.72, 0.6334], ["O", 0.7354, 0.6531, 0.9628], ["Mg", 0.0944, 0.8799, 0.8496], ["O", 0.3845, 0.5326, 0.7959], ["Mg", 0.7779, 0.3962, 0.845], ["O", 0.7524, 0.2493, 0.4508], ["Mg", 0.7402, 0.777, 0.8222], ["O", 0.5471, 0.7404, 0.8378], ["O", 0.2709, 0.7296, 0.7249], ["Mg", 0.927, 0.7784, 0.6772], ["O", 0.4519, 0.2012, 0.6228], ["Mg", 0.427, 0.5964, 0.7315], ["O", 0.8029, 0.5835, 0.5447], ["Mg", 0.6299, 0.3305, 0.7309], ["Mg", 0.9589, 0.6791, 0.517], ["O", 0.4859, 0.1623, 0.4533], ["O", 0.2321, 0.2619, 0.5581], ["O", 0.6065, 0.6871, 0.7281], ["Mg", 0.5852, 0.8962, 0.74], ["O", 0.4585, 0.5017, 0.482], ["O", 0.9258, 0.643, 0.4504], ["O", 0.9233, 0.2097, 0.5362], ["Mg", 0.9704, 0.3096, 0.7483], ["O", 0.021, 0.2505, 0.6893], ["O", 0.7575, 0.9058, 0.9431], ["Mg", 0.1877, 0.4413, 0.8172], ["O", 0.8274, 0.9453, 0.4516], ["O", 0.6303, 0.137, 0.7221], ["O", 0.4295, 0.9877, 0.7772], ["Mg", 0.284, 0.1077, 0.596], ["O", 0.9457, 0.1456, 0.9761], ["Mg", 0.4036, 0.3489, 0.5313], ["O", 0.3666, 0.5219, 0.5642], ["O", 0.3572, 0.9227, 0.9738], ["Mg", 0.5117, 0.2639, 0.8546], ["O", 0.1773, 0.3449, 0.7608], ["Mg", 0.4206, 0.4217, 0.641], ["Mg", 0.0776, 0.067, 0.6765], ["Mg", 0.9196, 0.979, 0.7611], ["O", 0.1041, 0.0816, 0.8655], ["O", 0.8308, 0.2495, 0.8912], ["Mg", 0.9386, 0.6064, 0.6009], ["O", 0.5759, 0.9282, 0.6735], ["Mg", 0.7826, 0.5962, 0.7439], ["Mg", 0.7456, 0.0514, 0.6762], ["Mg", 0.2141, 0.3057, 0.6983], ["O", 0.8578, 0.55, 0.896], ["O", 0.5884, 0.3155, 0.7949], ["O", 0.9324, 0.8557, 0.5495], ["O", 0.6393, 0.0915, 0.9725], ["Mg", 0.339, 0.7046, 0.8303], ["O", 0.6115, 0.3475, 0.5505], ["Mg", 0.962, 0.1926, 0.8437], ["Mg", 0.1112, 0.2192, 0.5083], ["Mg", 0.2518, 0.0633, 0.8178], ["O", 0.5594, 0.367, 0.9748], ["O", 0.675, 0.5576, 0.4515], ["O", 0.5934, 0.4316, 0.8753], ["Mg", 0.7422, 0.8055, 0.5748], ["O", 0.115, 0.9346, 0.7797], ["Mg", 0.9703, 0.3935, 0.9103], ["Mg", 0.5685, 0.5449, 0.8226], ["O", 0.0089, 0.3944, 0.8438], ["Mg", 0.4685, 0.1044, 0.6805], ["O", 0.2974, 0.8881, 0.8515], ["O", 0.1408, 0.6489, 0.8232], ["Mg", 0.6753, 0.1201, 0.7895], ["O", 0.4498, 0.6436, 0.9758], ["O", 0.7729, 0.5721, 0.8084], ["O", 0.5786, 0.8607, 0.4523], ["Mg", 0.2804, 0.9331, 0.7377], ["O", 0.0194, 0.3354, 0.4518], ["Mg", 0.1115, 0.7257, 0.764], ["O", 0.0961, 0.0538, 0.6137], ["O", 0.3225, 0.1713, 0.9531], ["Mg", 0.6035, 0.7323, 0.6633], ["Mg", 0.4884, 0.9301, 0.8393], ["O", 0.0397, 0.0254, 0.4778], ["O", 0.1408, 0.352, 0.9428], ["Mg", 0.8186, 0.3806, 0.5516], ["Mg", 0.2262, 0.6376, 0.6677], ["O", 0.949, 0.4031, 0.6054], ["Mg", 0.6921, 0.4818, 0.9258], ["O", 0.9459, 0.6967, 0.7343], ["O", 0.8795, 0.1736, 0.7869], ["O", 0.8509, 0.4247, 0.9762], ["Mg", 0.2045, 0.9107, 0.5029], ["O", 0.0979, 0.5961, 0.5538], ["O", 0.3672, 0.8023, 0.4823], ["O", 0.2906, 0.8979, 0.5643], ["O", 0.5601, 0.7387, 0.5582], ["O", 0.6016, 0.0839, 0.858], ["Mg", 0.1664, 0.436, 0.5885], ["Mg", 0.9634, 0.1933, 0.5989], ["Mg", 0.5058, 0.8979, 0.5255], ["Mg", 0.3852, 0.3355, 0.7745], ["O", 0.7796, 0.1863, 0.6294], ["O", 0.2239, 0.4407, 0.6505], ["Mg", 0.0945, 0.8663, 0.5912], ["Mg", 0.7263, 0.0853, 0.9082], ["O", 0.9163, 0.9682, 0.6963], ["Mg", 0.8439, 0.7449, 0.9165], ["O", 0.6647, 0.0045, 0.5486]]}, "structure_after_r2scan": {"lattice_angstrom": [[8.708, 4.354, 0.0], [-4.354, 8.708, 0.0], [0.0, 0.0, 30.495]], "sites_fractional": [["Si", 0.9795, 0.9954, 0.4306], ["Si", 0.3326, 0.1123, 0.4346], ["Si", 0.1745, 0.3911, 0.4328], ["Si", 0.5221, 0.5085, 0.434], ["Si", 0.4264, 0.8091, 0.4339], ["Si", 0.7026, 0.9021, 0.4206], ["Si", 0.6139, 0.2059, 0.4234], ["Si", 0.8886, 0.295, 0.4227], ["Si", 0.7987, 0.5993, 0.4203], ["Si", 0.0774, 0.6954, 0.4296], ["C", 0.2514, 0.2502, 0.397], ["C", 0.3551, 0.9528, 0.3973], ["C", 0.4517, 0.652, 0.3971], ["C", 0.552, 0.3582, 0.3932], ["C", 0.6529, 0.0535, 0.3887], ["C", 0.7509, 0.751, 0.388], ["C", 0.8492, 0.4476, 0.3887], ["C", 0.9484, 0.1438, 0.3917], ["C", 0.0476, 0.8508, 0.3947], ["C", 0.1467, 0.5485, 0.3961], ["Si", 0.103, 0.1974, 0.3583], ["Si", 0.2026, 0.9015, 0.3597], ["Si", 0.3005, 0.6002, 0.3598], ["Si", 0.3993, 0.3032, 0.3587], ["Si", 0.4986, 0.0008, 0.3567], ["Si", 0.5965, 0.6994, 0.3563], ["Si", 0.6975, 0.4011, 0.3553], ["Si", 0.802, 0.0994, 0.3547], ["Si", 0.9026, 0.8014, 0.3554], ["Si", 0.0018, 0.4993, 0.3562], ["C", 0.15, 0.05, 0.3212], ["C", 0.45, 0.15, 0.3212], ["C", 0.35, 0.45, 0.3212], ["C", 0.65, 0.55, 0.3212], ["C", 0.55, 0.85, 0.3212], ["C", 0.85, 0.95, 0.3212], ["C", 0.75, 0.25, 0.3212], ["C", 0.05, 0.35, 0.3212], ["C", 0.95, 0.65, 0.3212], ["C", 0.25, 0.75, 0.3212], ["Si", 0.0, 0.0, 0.2856], ["Si", 0.3, 0.1, 0.2856], ["Si", 0.2, 0.4, 0.2856], ["Si", 0.5, 0.5, 0.2856], ["Si", 0.4, 0.8, 0.2856], ["Si", 0.7, 0.9, 0.2856], ["Si", 0.6, 0.2, 0.2856], ["Si", 0.9, 0.3, 0.2856], ["Si", 0.8, 0.6, 0.2856], ["Si", 0.1, 0.7, 0.2856], ["C", 0.25, 0.25, 0.2499], ["C", 0.35, 0.95, 0.2499], ["C", 0.45, 0.65, 0.2499], ["C", 0.55, 0.35, 0.2499], ["C", 0.65, 0.05, 0.2499], ["C", 0.75, 0.75, 0.2499], ["C", 0.85, 0.45, 0.2499], ["C", 0.95, 0.15, 0.2499], ["C", 0.05, 0.85, 0.2499], ["C", 0.15, 0.55, 0.2499], ["Si", 0.1, 0.2, 0.2142], ["Si", 0.2, 0.9, 0.2142], ["Si", 0.3, 0.6, 0.2142], ["Si", 0.4, 0.3, 0.2142], ["Si", 0.5, 1.0, 0.2142], ["Si", 0.6, 0.7, 0.2142], ["Si", 0.7, 0.4, 0.2142], ["Si", 0.8, 0.1, 0.2142], ["Si", 0.9, 0.8, 0.2142], ["Si", 1.0, 0.5, 0.2142], ["C", 0.15, 0.05, 0.1785], ["C", 0.45, 0.15, 0.1785], ["C", 0.35, 0.45, 0.1785], ["C", 0.65, 0.55, 0.1785], ["C", 0.55, 0.85, 0.1785], ["C", 0.85, 0.95, 0.1785], ["C", 0.75, 0.25, 0.1785], ["C", 0.05, 0.35, 0.1785], ["C", 0.95, 0.65, 0.1785], ["C", 0.25, 0.75, 0.1785], ["Si", 0.0, 0.0, 0.1428], ["Si", 0.3, 0.1, 0.1428], ["Si", 0.2, 0.4, 0.1428], ["Si", 0.5, 0.5, 0.1428], ["Si", 0.4, 0.8, 0.1428], ["Si", 0.7, 0.9, 0.1428], ["Si", 0.6, 0.2, 0.1428], ["Si", 0.9, 0.3, 0.1428], ["Si", 0.8, 0.6, 0.1428], ["Si", 0.1, 0.7, 0.1428], ["C", 0.25, 0.25, 0.1071], ["C", 0.35, 0.95, 0.1071], ["C", 0.45, 0.65, 0.1071], ["C", 0.55, 0.35, 0.1071], ["C", 0.65, 0.05, 0.1071], ["C", 0.75, 0.75, 0.1071], ["C", 0.85, 0.45, 0.1071], ["C", 0.95, 0.15, 0.1071], ["C", 0.05, 0.85, 0.1071], ["C", 0.15, 0.55, 0.1071], ["Si", 0.1048, 0.1998, 0.0698], ["Si", 0.2018, 0.9015, 0.0713], ["Si", 0.2978, 0.597, 0.0708], ["Si", 0.3948, 0.2986, 0.0701], ["Si", 0.5029, 0.9992, 0.0706], ["Si", 0.6038, 0.7018, 0.0707], ["Si", 0.6995, 0.3988, 0.0734], ["Si", 0.7988, 0.0987, 0.0722], ["Si", 0.8956, 0.8011, 0.0709], ["Si", 0.0004, 0.4991, 0.0715], ["C", 0.157, 0.0495, 0.0329], ["C", 0.4489, 0.1486, 0.036], ["C", 0.3403, 0.4454, 0.0319], ["C", 0.6485, 0.545, 0.0384], ["C", 0.56, 0.8512, 0.0321], ["C", 0.8474, 0.9524, 0.0347], ["C", 0.7475, 0.2495, 0.0382], ["C", 0.0516, 0.3507, 0.0347], ["C", 0.9453, 0.6497, 0.0356], ["C", 0.2506, 0.7501, 0.0373], ["Si", 0.0007, 0.9994, 0.0015], ["Si", 0.3188, 0.0764, 0.9952], ["Si", 0.1781, 0.4194, 0.9913], ["Si", 0.4975, 0.5021, 0.0029], ["Si", 0.4049, 0.788, 0.0021], ["Si", 0.7026, 0.9328, 0.9926], ["Si", 0.5928, 0.2172, 0.0035], ["Si", 0.9009, 0.2861, 0.0046], ["Si", 0.7992, 0.5771, 0.0025], ["Si", 0.0967, 0.7115, 0.0034], ["Mg", 0.3992, 0.6987, 0.5914], ["O", 0.44, 0.6287, 0.6507], ["O", 0.0436, 0.8508, 0.9753], ["Mg", 0.8823, 0.3386, 0.6629], ["Mg", 0.2661, 0.5879, 0.5123], ["O", 0.2824, 0.082, 0.696], ["O", 0.8166, 0.4087, 0.719], ["O", 0.9177, 0.8029, 0.8589], ["O", 0.3294, 0.252, 0.8415], ["O", 0.0882, 0.7254, 0.6384], ["Mg", 0.9648, 0.5972, 0.843], ["Mg", 0.8564, 0.0219, 0.5218], ["O", 0.4532, 0.3831, 0.712], ["O", 0.1412, 0.5794, 0.9748], ["Mg", 0.2346, 0.2013, 0.9], ["O", 0.7466, 0.9206, 0.7811], ["Mg", 0.6029, 0.5484, 0.5367], ["O", 0.2737, 0.0904, 0.4827], ["Mg", 0.6325, 0.1701, 0.5872], ["O", 0.2324, 0.4041, 0.4812], ["O", 0.1379, 0.7263, 0.4771], ["O", 0.7957, 0.7154, 0.6339], ["O", 0.7355, 0.6527, 0.9614], ["Mg", 0.1064, 0.8743, 0.85], ["O", 0.3964, 0.5261, 0.7971], ["Mg", 0.7832, 0.3688, 0.835], ["O", 0.7527, 0.2493, 0.4508], ["Mg", 0.7528, 0.773, 0.8219], ["O", 0.5597, 0.7367, 0.8382], ["O", 0.2833, 0.7254, 0.7269], ["Mg", 0.9365, 0.7739, 0.6779], ["O", 0.4597, 0.1976, 0.6233], ["Mg", 0.4383, 0.5894, 0.7317], ["O", 0.8102, 0.5801, 0.5452], ["Mg", 0.6414, 0.3255, 0.7304], ["Mg", 0.9653, 0.6763, 0.5176], ["O", 0.4857, 0.1629, 0.4531], ["O", 0.2364, 0.258, 0.5589], ["O", 0.6186, 0.679, 0.7291], ["Mg", 0.5966, 0.8865, 0.7403], ["O", 0.4611, 0.495, 0.4823], ["O", 0.9271, 0.6431, 0.4507], ["O", 0.9282, 0.2061, 0.5365], ["Mg", 0.9829, 0.3057, 0.7488], ["O", 0.0322, 0.2422, 0.6903], ["O", 0.7678, 0.9065, 0.9442], ["Mg", 0.2003, 0.4413, 0.8163], ["O", 0.8288, 0.9453, 0.4519], ["O", 0.6425, 0.133, 0.7216], ["O", 0.4436, 0.9853, 0.7778], ["Mg", 0.2914, 0.1041, 0.5966], ["O", 0.9468, 0.1446, 0.9771], ["Mg", 0.4096, 0.3445, 0.5325], ["O", 0.3723, 0.5162, 0.565], ["O", 0.3561, 0.9215, 0.9749], ["Mg", 0.5239, 0.2597, 0.8553], ["O", 0.1902, 0.336, 0.7617], ["Mg", 0.4293, 0.4149, 0.642], ["Mg", 0.0882, 0.0594, 0.6767], ["Mg", 0.9294, 0.9808, 0.7617], ["O", 0.1167, 0.0758, 0.867], ["O", 0.8434, 0.2486, 0.8913], ["Mg", 0.9466, 0.603, 0.6018], ["O", 0.5867, 0.9208, 0.6743], ["Mg", 0.7954, 0.5898, 0.7444], ["Mg", 0.7564, 0.045, 0.676], ["Mg", 0.2256, 0.2981, 0.6988], ["O", 0.8906, 0.5572, 0.9006], ["O", 0.6028, 0.3098, 0.7952], ["O", 0.9389, 0.8532, 0.5499], ["O", 0.6403, 0.0884, 0.9729], ["Mg", 0.3508, 0.7015, 0.8298], ["O", 0.6183, 0.3441, 0.5512], ["Mg", 0.9781, 0.188, 0.8445], ["Mg", 0.1154, 0.2178, 0.5086], ["Mg", 0.2643, 0.0592, 0.8184], ["O", 0.5588, 0.3639, 0.9756], ["O", 0.675, 0.5579, 0.4516], ["O", 0.6123, 0.425, 0.8745], ["Mg", 0.7484, 0.8005, 0.5751], ["O", 0.1252, 0.9344, 0.7802], ["Mg", 0.9864, 0.3899, 0.9078], ["Mg", 0.5814, 0.5422, 0.8237], ["O", 0.0239, 0.3893, 0.8431], ["Mg", 0.4799, 0.0974, 0.6804], ["O", 0.3099, 0.884, 0.8519], ["O", 0.1512, 0.6483, 0.8236], ["Mg", 0.6793, 0.1121, 0.7884], ["O", 0.4491, 0.6433, 0.9766], ["O", 0.7862, 0.5652, 0.8092], ["O", 0.5789, 0.8604, 0.4523], ["Mg", 0.2933, 0.9299, 0.7383], ["O", 0.0208, 0.3351, 0.4518], ["Mg", 0.1204, 0.7264, 0.7646], ["O", 0.1046, 0.0474, 0.6139], ["O", 0.3304, 0.1697, 0.9536], ["Mg", 0.6141, 0.7253, 0.6641], ["Mg", 0.5009, 0.9262, 0.8399], ["O", 0.0432, 0.0238, 0.4777], ["O", 0.1482, 0.348, 0.9441], ["Mg", 0.8251, 0.3771, 0.5529], ["Mg", 0.2342, 0.6329, 0.6697], ["O", 0.9589, 0.3993, 0.606], ["Mg", 0.7191, 0.4779, 0.9222], ["O", 0.9585, 0.6887, 0.7343], ["O", 0.8828, 0.1789, 0.7894], ["O", 0.8502, 0.4242, 0.9771], ["Mg", 0.2072, 0.9081, 0.5033], ["O", 0.1064, 0.5987, 0.5552], ["O", 0.3696, 0.7961, 0.4831], ["O", 0.3009, 0.8947, 0.5643], ["O", 0.5657, 0.7326, 0.5596], ["O", 0.6135, 0.0802, 0.8585], ["Mg", 0.1747, 0.4344, 0.5894], ["Mg", 0.974, 0.1883, 0.5986], ["Mg", 0.5026, 0.8935, 0.5295], ["Mg", 0.3975, 0.3292, 0.7751], ["O", 0.79, 0.1807, 0.6293], ["O", 0.2327, 0.4363, 0.6517], ["Mg", 0.1032, 0.8597, 0.5914], ["Mg", 0.7386, 0.0839, 0.908], ["O", 0.9265, 0.9632, 0.6973], ["Mg", 0.8589, 0.7476, 0.9175], ["O", 0.668, 0.9991, 0.5493]]}, "definitions": "The barrier for holes is the channel's valence edge less the insulator's, and that for electrons is the insulator's conduction edge less the channel's. By our own rule, the glass's valence edge passes over one filled level for every 20 anions, which in oxides usually puts it 0.2 to 0.7 eV under the highest, and with nitrogen can put it further. Its conduction edge passes over up to as many empty levels that are spread over fewer than ten atoms.", "run_times": ["r²SCAN and HSE06 on the channel's crystal in our DFT code (8 atoms): 9 s on 16 vCPUs (AMD EPYC).", "melt, quench and vibrations of the glass with PET-MAD, 6 runs (132 atoms): 2,167 to 2,276 s each on 4 vCPUs (AMD EPYC).", "r²SCAN relaxation of the glass in our DFT code, 6 runs (132 atoms): 111 to 925 s each on 16 vCPUs (AMD EPYC, Intel Xeon).", "levels of the glass in our DFT code, once with HSE06 and twice with dielectric-dependent PBE0, 6 runs (132 atoms): 323 to 548 s each on 16 vCPUs (AMD EPYC).", "melt and quench of the insulator on the channel with PET-MAD, 10 runs (254 atoms): 900 to 1,434 s each on 16 vCPUs (AMD EPYC, Intel Xeon).", "r²SCAN relaxation of the stack in our DFT code, 10 runs (254 atoms): 75 to 150 s each on 16 vCPUs (AMD EPYC, Intel Xeon)."]}